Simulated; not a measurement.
{"series": "added X (1.3 per nm², or 1/8 for each (1×1) cell of the unreconstructed face), on bare Mo(100)", "what_changes": "the halogen X", "about": "These values are gathered from the members' own records, and the series may have further members that aren't given here. A pair of members is compared in the methods that have both. The methods disagree on it if two put it in opposite orders, each by more than any stated margin, and it's otherwise too close to tell if one is within that margin. Signs are counted likewise. A percentage is null where the mean size is within the margin. Agreement between methods doesn't show that they're right.", "quantities": [{"quantity": "the mean energy of 1/2 X₂(g) → X(surface), in eV", "methods_and_checks": ["r²SCAN+rVV10, on the lowest structures that a search on learned potentials and DFT's relaxations found. A mean or a change counts from the starting surface. RPBE and rev-vdW-DF2 are single points on the r²SCAN+rVV10 structures and lattice, and of those only rev-vdW-DF2 has dispersion. The cell keeps the untreated lattice, so a modified layer can be strained. Energies have no zero-point, thermal or spin–orbit terms, and none is a barrier. Against measurements, r²SCAN+rVV10 overbound atoms on metals by a mean 12% of their bonds (28% for halogens), where RPBE erred by 5%, and its shifts of levels were off by 38%. Both missed our marks."], "members": [{"member": "F", "note": "The added atoms lie on the surface, and break none of its back bonds. These changes count from a shifted, turned or mirrored copy of the starting surface, which is nearer to this structure. Its own record lists a doubt.", "r²SCAN+rVV10": -4.61, "RPBE": -4.08, "rev-vdW-DF2": -4.33}, {"member": "Cl", "note": "The added atoms lie on the surface, and break none of its back bonds. These changes count from a shifted, turned or mirrored copy of the starting surface, which is nearer to this structure. Its own record lists a doubt.", "r²SCAN+rVV10": -3.46, "RPBE": -2.85, "rev-vdW-DF2": -3.16}, {"member": "Br", "note": "The added atoms lie on the surface, and break none of its back bonds. These changes count from a shifted, turned or mirrored copy of the starting surface, which is nearer to this structure. Its own record lists a doubt.", "r²SCAN+rVV10": -3.26, "RPBE": -2.52, "rev-vdW-DF2": -2.97}], "agreement": {"margin": 0.03, "all methods": {"on_each_member's_sign": {"agree": 3, "disagree": 0}, "on_each_pair's_order": {"agree": 3, "disagree": 0}}, "RPBE against r²SCAN+rVV10": {"on_each_member's_sign": {"agree": 3, "disagree": 0}, "on_each_pair's_order": {"agree": 3, "disagree": 0}, "mean_difference": 0.627, "mean_absolute_difference_as_percent_of_the_mean_size": 16.6, "mean_absolute_difference_in_changes_between_members_as_percent_of_their_mean_size": 15.6}, "rev-vdW-DF2 against r²SCAN+rVV10": {"on_each_member's_sign": {"agree": 3, "disagree": 0}, "on_each_pair's_order": {"agree": 3, "disagree": 0}, "mean_difference": 0.29, "mean_absolute_difference_as_percent_of_the_mean_size": 7.7, "mean_absolute_difference_in_changes_between_members_as_percent_of_their_mean_size": 1.5}}}, {"quantity": "the change of the work function, in eV", "methods_and_checks": ["r²SCAN+rVV10, on the lowest structures that a search on learned potentials and DFT's relaxations found. A mean or a change counts from the starting surface. RPBE and rev-vdW-DF2 are single points on the r²SCAN+rVV10 structures and lattice, and of those only rev-vdW-DF2 has dispersion. The cell keeps the untreated lattice, so a modified layer can be strained. Energies have no zero-point, thermal or spin–orbit terms, and none is a barrier. Against measurements, r²SCAN+rVV10 overbound atoms on metals by a mean 12% of their bonds (28% for halogens), where RPBE erred by 5%, and its shifts of levels were off by 38%. Both missed our marks."], "members": [{"member": "F", "note": "Its own record lists a doubt.", "r²SCAN+rVV10": 0.16, "RPBE": 0.18, "rev-vdW-DF2": 0.17}, {"member": "Cl", "note": "Its own record lists a doubt.", "r²SCAN+rVV10": 0.2, "RPBE": 0.23, "rev-vdW-DF2": 0.2}, {"member": "Br", "note": "Its own record lists a doubt.", "r²SCAN+rVV10": -0.04, "RPBE": -0.02, "rev-vdW-DF2": -0.04}], "agreement": {"margin": 0.03, "all methods": {"on_each_member's_sign": {"agree": 2, "disagree": 0, "too_close_to_tell": 1}, "on_each_pair's_order": {"agree": 2, "disagree": 0, "too_close_to_tell": 1}}, "RPBE against r²SCAN+rVV10": {"on_each_member's_sign": {"agree": 2, "disagree": 0, "too_close_to_tell": 1}, "on_each_pair's_order": {"agree": 3, "disagree": 0}, "mean_difference": 0.0233, "mean_absolute_difference_as_percent_of_the_mean_size": 17.5, "mean_absolute_difference_in_changes_between_members_as_percent_of_their_mean_size": 4.2}, "rev-vdW-DF2 against r²SCAN+rVV10": {"on_each_member's_sign": {"agree": 3, "disagree": 0}, "on_each_pair's_order": {"agree": 2, "disagree": 0, "too_close_to_tell": 1}, "mean_difference": 0.00333, "mean_absolute_difference_as_percent_of_the_mean_size": 2.5, "mean_absolute_difference_in_changes_between_members_as_percent_of_their_mean_size": 4.2}}}, {"quantity": "the energy to take off Mo(g), in eV", "methods_and_checks": ["r²SCAN+rVV10. Each value is one local removal from the lowest structure that a search found, with ligands from within 5 Å. What stays behind was only relaxed, so a value is an upper bound, and can jump by several eV between members with the atom that was within reach and how well its hole heals. All the methods share those structures, so their agreement doesn't make such a jump a trend in etching. None has been checked against a measurement. RPBE and rev-vdW-DF2 are single points on the r²SCAN+rVV10 structures and lattice, and of those only rev-vdW-DF2 has dispersion. The cell keeps the untreated lattice, so a modified layer can be strained. Energies have no zero-point, thermal or spin–orbit terms, and none is a barrier."], "members": [{"member": "F", "note": "Bonds cut: 6 Mo–Mo and 1 Mo–F. Its own record lists a doubt.", "r²SCAN+rVV10": 6.44, "RPBE": 5.84, "rev-vdW-DF2": 7.1}, {"member": "Cl", "note": "Bonds cut: 6 Mo–Mo and 1 Mo–Cl. Its own record lists a doubt.", "r²SCAN+rVV10": 6.37, "RPBE": 5.89, "rev-vdW-DF2": 7.07}, {"member": "Br", "note": "Bonds cut: 4 Mo–Mo and 1 Mo–Br. Its own record lists a doubt.", "r²SCAN+rVV10": 6.43, "RPBE": 5.97, "rev-vdW-DF2": 7.15}], "agreement": {"margin": 0.03, "all methods": {"on_each_member's_sign": {"agree": 3, "disagree": 0}, "on_each_pair's_order": {"agree": 1, "disagree": 1, "too_close_to_tell": 1}}, "RPBE against r²SCAN+rVV10": {"on_each_member's_sign": {"agree": 3, "disagree": 0}, "on_each_pair's_order": {"agree": 1, "disagree": 1, "too_close_to_tell": 1}, "mean_difference": -0.513, "mean_absolute_difference_as_percent_of_the_mean_size": 8.0, "mean_absolute_difference_in_changes_between_members_as_percent_of_their_mean_size": 200.0}, "rev-vdW-DF2 against r²SCAN+rVV10": {"on_each_member's_sign": {"agree": 3, "disagree": 0}, "on_each_pair's_order": {"agree": 1, "disagree": 0, "too_close_to_tell": 2}, "mean_difference": 0.693, "mean_absolute_difference_as_percent_of_the_mean_size": 10.8, "mean_absolute_difference_in_changes_between_members_as_percent_of_their_mean_size": 85.7}}}]}